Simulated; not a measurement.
{"formula": "CuSeO4", "space_group": "P2_1/m", "property": "phonon spectrum", "method": {"name": "harmonic phonons by finite displacements in r²SCAN", "program": "The DFT code for the forces and phonopy 4.13 for the interpolation, with our own scripts for the force constants and sums", "known_error": "In our tests of r²SCAN on magnetic insulators, mostly with a U, the highest optical frequency at Γ, without any longitudinal shift, was typically 1% from the measured one and at worst 35% (17 crystals), and the entropy, which lacks the spins' part, up to 22% too low (4)."}, "notes": ["The force constants are from frozen waves at 8 distinct wavevectors, on a superlattice that is at least 9 Å across.", "The LO–TO splitting is from Born charges and ε∞ found by perturbation theory with PBEsol+U, on the crystal as relaxed in PBEsol+U, with a U of 7 eV on Cu, so the longitudinal modes and the highest frequency are less sure than the rest.", "The optical frequencies at Γ are without the shift of the longitudinal modes.", "On a superlattice under 10 Å across the displacements may be off by 5% or more, since it has few of the long waves on which they rest.", "The sums over the modes are given whether or not the crystal survives to each temperature, and leave out anharmonicity, thermal expansion and the spins' part.", "An instability between the calculated wavevectors could be missed, as could a weak one to a uniform strain.", "The Debye temperature is that of a Debye spectrum with the same mean frequency, and can lie far from the usual one, which rests on the sound waves.", "The dispersion's lines are in the reciprocal axes of the conventional cell, and run from Γ up to the wave that doubles the primitive cell. A point with * is interpolated, which is least sure for the lowest branches, and can make a real mode imaginary. At ζ = 0 the longitudinal modes have their shift for that direction. On a superlattice under 10 Å across, a low mode with * can be off by half or more, as one was in our test of HfVGe.", "Wavevectors q are in the reciprocal axes of the conventional cell.", "The remaining notes are on the crystal's structure and ground state.", "r²SCAN binds monovalent Cu in oxides too weakly against divalent Cu and the metal, by about 0.1 eV for each Cu atom in our test against measurement. So it makes Cu₂O unstable against CuO and Cu, though the real one is stable.", "r²SCAN can choose the wrong magnetic order, or give one to a crystal that really has none."], "caution": "The crystal's structure or ground state is in some doubt; see the notes after the results.", "values": {"has_imaginary_modes": false, "highest_frequency_cm-1": 942, "optical_frequencies_at_gamma_cm-1": [84, 129, 131, 148, 152, 164, 177, 187, 189, 198, 204, 232, 291, 296, 313, 341, 347, 368, 376, 404, 423, 439, 464, 492, 509, 679, 697, 843, 846, 853, 864, 873, 887], "highest_longitudinal_frequency_at_gamma_cm-1": 942, "frequencies_at_zone_boundary_cm-1": {"q = (0, 1/2, 0)": [55, 55, 80, 80, 100, 100, 142, 142, 161, 161, 196, 196, 232, 232, 258, 258, 297, 297, 354, 354, 366, 366, 421, 421, 447, 447, 516, 516, 689, 689, 844, 844, 868, 868, 893, 893], "q = (0, 0, 1/2)": [65, 65, 94, 102, 115, 145, 148, 149, 176, 190, 194, 196, 203, 226, 247, 286, 291, 293, 345, 353, 366, 372, 409, 423, 438, 472, 474, 529, 687, 713, 841, 847, 857, 875, 876, 926], "q = (0, 1/2, 1/2)": [68, 68, 100, 100, 107, 107, 164, 164, 187, 187, 191, 191, 227, 227, 248, 248, 296, 296, 353, 353, 361, 361, 423, 423, 442, 442, 512, 512, 698, 698, 843, 843, 859, 859, 906, 906], "q = (1/2, 0, 0)": [76, 88, 97, 100, 134, 136, 139, 155, 175, 194, 201, 211, 224, 231, 241, 260, 261, 300, 322, 360, 372, 374, 376, 431, 432, 476, 488, 537, 709, 748, 849, 858, 861, 875, 875, 880], "q = (1/2, 0, 1/2)": [79, 84, 89, 115, 120, 131, 137, 143, 154, 170, 182, 188, 206, 240, 242, 244, 260, 319, 319, 350, 359, 370, 396, 442, 451, 475, 501, 529, 702, 707, 845, 850, 861, 869, 881, 907], "q = (1/2, 1/2, 1/2)": [85, 85, 105, 105, 123, 123, 136, 136, 170, 170, 178, 178, 224, 224, 243, 243, 274, 274, 353, 353, 367, 367, 405, 405, 467, 467, 518, 518, 705, 705, 848, 848, 869, 869, 889, 889], "q = (1/2, 1/2, 0)": [87, 87, 110, 110, 126, 126, 143, 143, 196, 196, 208, 208, 220, 220, 241, 241, 288, 288, 343, 343, 369, 369, 397, 397, 454, 454, 522, 522, 724, 724, 848, 848, 868, 868, 883, 883]}, "dispersion_cm-1": {"(ζ, 0, 0)": {"ζ = 0": [0, 0, 0, 84, 129, 131, 152, 160, 166, 177, 187, 189, 198, 204, 258, 291, 297, 313, 345, 347, 376, 378, 404, 423, 439, 474, 492, 509, 679, 764, 843, 853, 864, 873, 882, 887], "ζ = 1/4*": [53, 56, 84, 101, 121, 139, 153, 154, 173, 178, 191, 193, 202, 225, 250, 278, 290, 299, 334, 357, 367, 382, 398, 416, 428, 475, 499, 522, 694, 757, 846, 855, 862, 874, 881, 882], "ζ = 1/2": [76, 88, 97, 100, 134, 136, 139, 155, 175, 194, 201, 211, 224, 231, 241, 260, 261, 300, 322, 360, 372, 374, 376, 431, 432, 476, 488, 537, 709, 748, 849, 858, 861, 875, 875, 880]}, "(0, ζ, 0)": {"ζ = 0": [0, 0, 0, 91, 129, 131, 148, 152, 164, 177, 189, 189, 204, 210, 232, 296, 308, 313, 341, 347, 368, 376, 404, 423, 445, 464, 492, 539, 679, 697, 843, 846, 864, 873, 887, 901], "ζ = 1/4*": [28, 42, 48, 83, 120, 122, 144, 146, 161, 163, 188, 203, 218, 224, 234, 284, 303, 305, 349, 349, 365, 373, 410, 425, 444, 457, 500, 532, 682, 695, 843, 845, 865, 871, 888, 898], "ζ = 1/2": [55, 55, 80, 80, 100, 100, 142, 142, 161, 161, 196, 196, 232, 232, 258, 258, 297, 297, 354, 354, 366, 366, 421, 421, 447, 447, 516, 516, 689, 689, 844, 844, 868, 868, 893, 893]}, "(0, 0, ζ)": {"ζ = 0": [0, 0, 0, 84, 129, 131, 152, 161, 177, 186, 187, 189, 198, 204, 240, 291, 299, 313, 347, 351, 368, 376, 404, 423, 439, 474, 492, 509, 679, 716, 843, 846, 853, 864, 887, 936], "ζ = 1/4*": [38, 41, 76, 84, 122, 148, 150, 165, 167, 178, 191, 197, 199, 218, 243, 285, 295, 305, 345, 356, 365, 374, 406, 423, 438, 474, 479, 522, 683, 714, 842, 847, 854, 870, 882, 931], "ζ = 1/2": [65, 65, 94, 102, 115, 145, 148, 149, 176, 190, 194, 196, 203, 226, 247, 286, 291, 293, 345, 353, 366, 372, 409, 423, 438, 472, 474, 529, 687, 713, 841, 847, 857, 875, 876, 926]}}, "density_of_states": {"bin_width_cm-1": 50, "percent_of_modes": [1, 8, 11, 12, 10, 7, 4, 9, 7, 4, 5, 0, 0, 2, 4, 0, 5, 10, 2]}, "mean_frequency_cm-1": 387, "mean_frequency_by_element_cm-1": {"Cu": 190, "Se": 332, "O": 451}, "debye_temperature_of_the_mean_frequency_K": 743, "widest_gap_cm-1": 140, "branch_groups": [{"branches": 28, "range_cm-1": [0, 539], "kinetic_energy_percent": {"O": 61, "Cu": 21, "Se": 17}}, {"branches": 2, "range_cm-1": [679, 768], "kinetic_energy_percent": {"O": 85, "Se": 14}}, {"branches": 6, "range_cm-1": [841, 942], "kinetic_energy_percent": {"O": 85, "Se": 15}}], "zero_point_energy_meV_per_atom": 72.1, "vibrational_free_energy_meV_per_atom": {"50 K": 72, "100 K": 70, "200 K": 60, "298 K": 43, "600 K": -44, "1000 K": -214}, "vibrational_entropy_J_per_K_mol_atoms": {"50 K": 1.5, "100 K": 5.4, "200 K": 13.4, "298 K": 20.0, "600 K": 34.5, "1000 K": 46.5}, "isochoric_heat_capacity_J_per_K_mol_atoms": {"50 K": 3.3, "100 K": 8.3, "200 K": 14.8, "298 K": 18.4, "600 K": 22.7, "1000 K": 24.0}, "isochoric_specific_heat_at_298_K_J_per_g_K": 0.533, "mean_on_site_force_constant_N_per_m": {"Cu": 185, "Se": 869, "O": 257}, "rms_displacement_along_one_axis_at_298_K_Å": {"Cu": 0.095, "Se": 0.08, "O": 0.104}, "rms_displacement_along_one_axis_at_0_K_Å": {"Cu": 0.044, "Se": 0.036, "O": 0.061}, "rms_displacement_by_axis_at_298_K_Å": {"Cu": {"a": 0.082, "b": 0.09, "c": 0.104}, "Se": {"a": 0.071, "b": 0.086, "c": 0.081}, "O": {"a": 0.098, "b": 0.102, "c": 0.107}}}, "structure": {"cell": {"a": 4.706, "b": 6.535, "c": 5.088, "beta": 110.8}, "sites": [["Cu", "2a", 0, 0, 0], ["Se", "2e", 0.3611, 0.25, 0.6696], ["O", "2e", 0.2841, 0.25, 0.331], ["O", "2e", 0.7467, 0.25, 0.8303], ["O", "4f", 0.2374, 0.0383, 0.7662]], "relaxed_in": "r²SCAN", "starting_structure": "a calculated one from the Materials Project"}, "ground_state": {"method": "r²SCAN", "program": "dft", "energy_above_hull_meV_per_atom": 13, "magnetic_order": "antiferromagnetic"}, "notes_on_the_results": {"notes": ["The zone's boundary is listed only where a wave doubles the cell. The softest mode there has 37% of its kinetic energy on Cu, 33% on Se and 30% on O.", "The forces are those of its calculated antiferromagnetic order at 0 K.", "The remaining notes are on the crystal's structure and ground state.", "The crystal's relaxation began in space group Cmcm with 12 atoms in the primitive cell, and didn't keep that symmetry.", "The crystal lies 13 meV per atom above another structure of this formula, one from the Materials Project in space group Pnma.", "Without a U, the gap in r²SCAN of a compound with moments on an open d shell can be several times too narrow."]}, "run_times": {"this_property": ["r²SCAN single point, 97 runs (spin-polarised): from 16 s (24 atoms, 96 k-points) to 1.9 min (48 atoms, 48 k-points) on 16 vCPUs, summing to 81 min.", "PBEsol+U single point, 4 runs (24 atoms, spin-polarised): from 11 s (16 k-points, light settings) to 14 s (30 k-points) on 4 vCPUs (AMD EPYC), summing to 49 s.", "PBEsol+U single point (24 atoms, 140 k-points, spin-polarised): 15 s on 16 vCPUs (AMD EPYC).", "PBEsol+U search for the lowest filling of the orbitals, 2 runs (24 atoms, 12 k-points, spin-polarised, light settings): 8 to 43 s each on 4 vCPUs (AMD EPYC).", "PBEsol+U relaxation (24 atoms, 30 k-points, spin-polarised, 6 steps): 15 s on 16 vCPUs (AMD EPYC).", "PBEsol+U single point with band energies, 3 runs (24 atoms, 140 k-points, spin-polarised): from 15 s (bands at 10 k-points) to 28 s (bands at 95 k-points) on 16 vCPUs (AMD EPYC), summing to 62 s.", "PBEsol+U DFPT permittivity and Born charges with their ground state (24 atoms, 60 k-points, 240-point k-mesh for the field's response in a reduced basis, spin-polarised): 9.4 min on 16 vCPUs (AMD EPYC).", "phonopy, phonon spectrum and thermal properties from given force constants (12 atoms): 4 s on 4 vCPUs (AMD EPYC).", "phonopy, phonon density of states from given force constants (12 atoms): 2 s on 4 vCPUs (AMD EPYC).", "phonopy, phonon dispersion from given force constants (12 atoms): 2 s on 4 vCPUs (AMD EPYC).", "Together these used 25 vCPU-hours."]}}